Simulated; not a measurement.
{"formula": "SrSnS3", "space_group": "Pnma", "property": "Seebeck coefficient against doping and temperature", "of": {"carriers": "electrons"}, "method": {"name": "Boltzmann equation at a constant relaxation time, on HSE06's bands with spin–orbit coupling, as our own script fitted them to its levels and r²SCAN's", "program": "The DFT code and BoltzTraP2 26.3.1", "known_error": "In our only tests with gaps over 1 eV in r²SCAN, on three oxides and TiCoSb, whose gaps reach 2.2 eV, it fell short of all 14 measured coefficients, typically by a third. Our checks add no k-points between the lines that a note describes, so a value can occasionally be off by several times what they show, above all where many bands cross near an edge, as in a supercell."}, "notes": ["Each mass is that of one parabolic band with as many electrons and the same conductivity or Seebeck coefficient.", "The values without an axis are for grains of all orientations side by side.", "While one sign of carrier conducts, the coefficient depends on how the relaxation time changes with energy, and not on its length. The second set of values has scattering in proportion to the density of states, which in doped crystals missed measurements by more, nearly always falling short, and sometimes had the wrong sign.", "The highest power factor is sought among the dopings of 10¹⁷ to 10²¹ per cm³ that give the coefficient the carriers' own sign, and leave the Fermi level within 0.5 eV of the gap.", "Doping only moves the Fermi level in the static crystal's bands, which is crude at 10²¹ per cm³. Phonon drag and polarons are left out, and whether the crystal can be so doped or so heated isn't calculated.", "The remaining notes are on the crystal's structure and ground state.", "The gap in r²SCAN is typically 20 to 30% too narrow, by our tests."], "values": {"net_doping_per_cm3": [1e+18, 1e+19, 1e+20, 1e+21], "seebeck_coefficient_microvolt_per_K": {"300 K": [-517, -321, -144, -34], "600 K": [-607, -410, -218, -66], "900 K": [-657, -459, -264, -93]}, "seebeck_coefficient_with_scattering_by_density_of_states_microvolt_per_K": {"300 K": [-462, -267, -97, -18], "600 K": [-557, -360, -175, -42], "900 K": [-612, -414, -223, -63]}, "seebeck_coefficient_by_axis_microvolt_per_K": {"a": {"300 K": [-509, -313, -130, -49], "600 K": [-593, -395, -204, -89], "900 K": [-655, -458, -266, -129]}, "b": {"300 K": [-525, -329, -152, -31], "600 K": [-616, -418, -226, -60], "900 K": [-660, -462, -266, -84]}, "c": {"300 K": [-494, -298, -118, -44], "600 K": [-579, -381, -191, null], "900 K": [-639, -442, -250, -113]}}, "conductivity_over_relaxation_time_1e18_per_ohm_m_s": {"300 K": [0.046, 0.46, 4.4, 34], "600 K": [0.041, 0.41, 4.0, 33], "900 K": [0.038, 0.38, 3.7, 32]}, "conductivity_over_relaxation_time_by_axis_1e18_per_ohm_m_s": {"a": {"300 K": [0.019, 0.19, 1.8, 10], "600 K": [0.016, 0.15, 1.5, 11], "900 K": [0.014, 0.14, 1.3, 12]}, "b": {"300 K": [0.093, 0.93, 9.2, 80], "600 K": [0.09, 0.9, 8.9, 77], "900 K": [0.085, 0.85, 8.4, 72]}, "c": {"300 K": [0.026, 0.26, 2.2, 11], "600 K": [0.019, 0.19, 1.7, 11], "900 K": [0.016, 0.16, 1.5, 12]}}, "undoped_seebeck_coefficient_microvolt_per_K": {"900 K": -203}, "undoped_seebeck_coefficient_with_scattering_by_density_of_states_microvolt_per_K": {"900 K": -556}, "undoped_seebeck_coefficient_by_axis_microvolt_per_K": {"a": {"900 K": 530}, "b": {"900 K": -414}, "c": {"900 K": -923}}, "undoped_conductivity_over_relaxation_time_1e18_per_ohm_m_s": {"900 K": 0.00066}, "undoped_conductivity_over_relaxation_time_by_axis_1e18_per_ohm_m_s": {"a": {"900 K": 0.00053}, "b": {"900 K": 0.0013}, "c": {"900 K": 0.00017}}, "undoped_carriers_of_each_sign_per_cm3": {"900 K": 1e+16}, "fermi_level_above_the_conduction_band_bottom_eV": {"300 K": [-0.09, -0.03, 0.05, 0.27], "600 K": [-0.24, -0.12, 0.02, 0.26], "900 K": [-0.41, -0.23, -0.04, 0.25]}, "conductivity_mass_in_electron_masses": {"300 K": [0.61, 0.61, 0.64, 0.84], "600 K": [0.68, 0.68, 0.7, 0.85], "900 K": [0.74, 0.74, 0.75, 0.88]}, "seebeck_mass_in_electron_masses": {"300 K": [1.2, 1.2, 1.2, 1.1], "600 K": [1.2, 1.2, 1.2, 1.1], "900 K": [1.2, 1.2, 1.2, 1.1]}, "highest_power_factor_over_relaxation_time_1e10_W_per_m_K2_s": {"300 K": 9.1, "600 K": 21, "900 K": 34}, "doping_at_that_power_factor_per_cm3": {"300 K": 1e+20, "600 K": 2e+20, "900 K": 4e+20}, "seebeck_coefficient_at_that_power_factor_microvolt_per_K": {"300 K": -136, "600 K": -154, "900 K": -158}, "gap_of_these_bands_eV": 1.61}, "structure": {"cell": {"a": 8.336, "b": 3.888, "c": 14.179}, "sites": [["Sr", "4c", 0.0754, 0.25, 0.1769], ["Sn", "4c", 0.3278, 0.25, 0.9422], ["S", "4c", 0.2039, 0.25, 0.785], ["S", "4c", 0.3472, 0.25, 0.5047], ["S", "4c", 0.4737, 0.25, 0.1043]], "relaxed_in": "r²SCAN", "starting_structure": "a calculated one from the Materials Project"}, "ground_state": {"method": "r²SCAN", "program": "dft", "energy_above_hull_meV_per_atom": 4, "magnetic_order": "none"}, "notes_on_the_results": {"notes": ["The bands are r²SCAN's, corrected by a fit to HSE06's own levels at 36 k-points. Near the edges the fit misses a point that is left out of it by about 6 meV, on average.", "The bands have a gap of 1.61 eV, against a gap of 1.12 eV in r²SCAN with spin–orbit coupling.", "The sums count the calculated bands' states within 1.2 eV of the band edges, with BoltzTraP2's limit on the Fermi function's argument (fd._FD_XMAX) set to 60. For the second set, our script finds the mean squared velocity at each energy in bins of 0.005 meV, on up to eight randomly shifted k-meshes.", "BoltzTraP2 interpolated the bands from 765 k-points that symmetry leaves distinct, and misses further points near the edges by about 1 meV. The crystal's lattice planes lie up to 14.2 Å apart, so each k-point near a band edge was put on a line of 16 across the zone, at right angles to those planes. As a check, the sums were repeated with lines of half as many, and with a Fourier series that is smoother from one line to the next, each time with other random shifts. That changes the given tables of Seebeck coefficients and conductivities by 5% or less, with a coefficient's size taken as at least 86 μV/K and at most 500. Any that it changes by over 5%, or doesn't give, is null, as is an axis's coefficient wherever its conductivity is. So is any mass or power factor that rests on one, or itself changes by over 10%, or whose best doping isn't settled.", "The undoped values hang on the gap, and the coefficient above all on the assumption that electrons and holes have the same relaxation time. At 900 K they hold only for a perfect crystal, since a real one's defects can outnumber so few carriers. At 300 and 600 K so few carriers cross the gap that they aren't given."]}, "run_times": {"this_property": ["r²SCAN+SOC single point with band energies, 14 runs (20 atoms, 24 k-points): from 22 s (bands at 8 k-points) to 7.2 min (bands at 84 k-points) on 16 vCPUs, summing to 29 min.", "Gaussian-process model of a hybrid's correction to the bands, 3 runs: 2 to 3 s each on 4 vCPUs (Intel Xeon), summing to 8 s.", "HSE06+SOC single point with band energies, 3 runs (20 atoms, 10 k-points, light settings): from 1.9 min (bands at 9 k-points) to 2.6 min (bands at 12 k-points) on 32 vCPUs (AMD EPYC), summing to 6.4 min.", "BoltzTraP2, band interpolation and Boltzmann transport, 3 runs (20 atoms, 16 bands): from 18 s (406 irreducible k-points) to 35 s (765 irreducible k-points) on 4 vCPUs (AMD EPYC), summing to 87 s.", "Together these used 11 vCPU-hours."]}}